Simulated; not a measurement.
{"formula": "BiMn2O5", "space_group": "Pbam", "property": "lattice thermal conductivity", "of": {"temperature_K": 600}, "method": {"name": "the phonons' Boltzmann equation with three-phonon, four-phonon and isotope scattering but none by spins, and wave-like tunnelling between branches, on forces from r²SCAN+U", "program": "The DFT code, phono3py 4.13 and FourPhonon 1.3, with our own scripts for the force constants", "known_error": "In our test of r²SCAN near 300 K on 44 crystals that are bonded in three dimensions, it lay typically 13% above single crystals' measured values and 50% above polycrystals', and one in ten was off by a factor of 2. None of those was a metal or a magnet, or held hydrogen."}, "notes": ["The conductivity is a mean over directions, for the perfect lattice as it is at 0 K, whether or not that survives to this temperature.", "The force constants were fitted to the forces in 22 randomly displaced supercells, with Born charges found by perturbation theory with PBEsol+U, on the crystal as relaxed in that, with a U of 3.9 eV on Mn.", "The strongest bonds set the cubic forces' share, which says little of a loosely held atom.", "The carriers' medians are weighted by the heat that each mode carries, and that of the free path needn't be the product of the other two. These medians follow whichever modes still carry the heat, so more scattering can raise them.", "Branches are counted from the lowest at each wavevector.", "The phonons' mesh has 175 wavevectors, and a listed mode's share of the heat is that of all its equivalent wavevectors together. The modes nearest Γ also stand for the longer waves that the mesh misses, so their shares, and those of the lowest frequencies, depend on the mesh.", "Tunnelling between branches is in the conductivity, and is left out of the shares of the heat and of the medians.", "An element's sites are numbered in the order in which the structure lists them.", "The heat capacity and the diffusivity too are the vibrations' alone.", "Wavevectors q are in the reciprocal axes of the conventional cell.", "The vibrations are calculated without spin–orbit coupling, which can shift them with such heavy atoms.", "The remaining notes are on the crystal's structure and ground state.", "In our tests on oxides, the gap in r²SCAN with a U missed measured ones by 0.5 eV on average, and was about as often too wide as too narrow.", "r²SCAN+U can choose the wrong magnetic order, or give one to a crystal that really has none."], "caution": "The crystal's structure or ground state is in some doubt; see the notes after the results.", "values": {"conductivity_W_per_m_K": 2.9, "conductivity_by_axis_W_per_m_K": {"a": 2.3, "b": 3.1, "c": 3.1}, "isotopically_pure_conductivity_W_per_m_K": 2.9, "conductivity_in_100_nm_grains_W_per_m_K": 2.4, "conductivity_by_axis_within_one_100_nm_grain_W_per_m_K": {"a": 1.8, "b": 2.6, "c": 2.7}, "frequency_below_which_heat_is_carried_in_100_nm_grains_cm-1": {"50%": 63, "90%": 339}, "percent_of_heat_by_the_lowest_three_branches_in_100_nm_grains": 55, "lattice_thermal_diffusivity_mm2_per_s": 0.87, "isochoric_heat_capacity_MJ_per_m3_K": 3.29, "heat_carriers": {"median_free_path_nm": 18, "median_speed_km_per_s": 2.5, "median_lifetime_ps": 7.5, "percent_of_heat_capacity_that_carries_half_the_heat": 0.52}, "frequency_below_which_heat_is_carried_cm-1": {"50%": 53, "90%": 304}, "percent_of_heat_by_frequency_cm-1": {"0 to 50": 43, "50 to 100": 26, "100 to 150": 8, "150 to 200": 7, "200 to 250": 3, "250 to 300": 3, "300 to 350": 3, "350 to 400": 2, "400 to 450": 2, "over 450": 3}, "percent_of_heat_by_branch": {"1": 25, "2": 26, "3": 14, "4": 2, "5": 0, "6": 1, "7 to 96": 33}, "modes_that_carry_the_most_heat": [{"branch": 3, "at": "q = (0, 0, 1/7)", "equivalent_wavevectors": 2, "frequency_cm-1": 50, "speed_km_per_s": 5.6, "lifetime_ps": 12, "percent_of_heat": 4.0}, {"branch": 2, "at": "q = (1/5, 0, 0)", "equivalent_wavevectors": 2, "frequency_cm-1": 29, "speed_km_per_s": 3.1, "lifetime_ps": 30, "percent_of_heat": 3.4}, {"branch": 2, "at": "q = (1/5, 1/5, 1/7)", "equivalent_wavevectors": 8, "frequency_cm-1": 46, "speed_km_per_s": 2.7, "lifetime_ps": 14, "percent_of_heat": 3.3}, {"branch": 2, "at": "q = (0, 1/5, 1/7)", "equivalent_wavevectors": 4, "frequency_cm-1": 38, "speed_km_per_s": 3.0, "lifetime_ps": 20, "percent_of_heat": 3.2}, {"branch": 1, "at": "q = (0, 1/5, 0)", "equivalent_wavevectors": 2, "frequency_cm-1": 26, "speed_km_per_s": 3.0, "lifetime_ps": 35, "percent_of_heat": 3.1}, {"branch": 3, "at": "q = (0, 1/5, 0)", "equivalent_wavevectors": 2, "frequency_cm-1": 49, "speed_km_per_s": 5.4, "lifetime_ps": 10, "percent_of_heat": 2.9}, {"branch": 3, "at": "q = (1/5, 0, 0)", "equivalent_wavevectors": 2, "frequency_cm-1": 40, "speed_km_per_s": 4.2, "lifetime_ps": 14, "percent_of_heat": 2.8}, {"branch": 1, "at": "q = (1/5, 0, 1/7)", "equivalent_wavevectors": 4, "frequency_cm-1": 33, "speed_km_per_s": 2.5, "lifetime_ps": 22, "percent_of_heat": 2.6}], "heat_capacity_weighted_anharmonic_linewidth_percent_of_frequency": 3.1, "cubic_forces_at_classical_thermal_displacements_percent_of_harmonic": 19, "four_phonon_percent_of_heat_carrying_phonons_scattering": 13, "tunnelling_percent_of_conductivity": 23}, "structure": {"cell": {"a": 7.562, "b": 8.555, "c": 5.785}, "sites": [["Bi", "4g", 0.158, 0.3348, 0], ["Mn", "4e", 0, 0, 0.259], ["Mn", "4h", 0.0927, 0.6503, 0.5], ["O", "4f", 0, 0.5, 0.2859], ["O", "4g", 0.1543, 0.0561, 0], ["O", "4h", 0.1448, 0.0727, 0.5], ["O", "8i", 0.1128, 0.8004, 0.2531]], "relaxed_in": "r²SCAN+U (U = 1.7 eV on Mn)", "starting_structure": "a measured one from the Crystallography Open Database"}, "ground_state": {"method": "r²SCAN+U", "program": "dft", "energy_above_hull_meV_per_atom": 0, "magnetic_order": "antiferromagnetic"}, "notes_on_the_results": {"notes": ["The forces are those of the antiferromagnetic state that was calculated, at 0 K. Its spins or orbitals then have less symmetry than the crystal, so the fit averages the force constants over their domains, and misses the harmonic forces by 0.4%. Heat that the spins carry is left out, and so is their scattering of phonons. That scattering would lower the lattice's part, above all where the spins are disordered. In our test at 300 K, MnF₂, MnO and MnTe, and NiO and Fe₂O₃ with a U, came out at 0.7 to 1.4 times their measured conductivities, but Cr₂O₃ at 3.4 times.", "The conductivity would be 12% higher without four-phonon scattering, and unchanged in the relaxation-time approximation.", "Our own correction for the longest sound waves, which phono3py's mesh samples poorly, gives 14% of the conductivity.", "The grains' walls are taken to scatter every phonon. The conductivity in grains includes 0.67 W/(m K) of tunnelling, which was calculated again with the walls' scattering added to the modes' widths. The values by axis within one grain include tunnelling.", "Tunnelling isn't calculated again for the mean values without four-phonon scattering and with one isotope of each element, but is held at 0.67 W/(m K).", "By the fitted force constants, the lowest optical mode at Γ is 67 cm⁻¹, moving the atoms mostly along a, with 65% of its kinetic energy on Bi, 18% on O and 17% on Mn (11% on Mn1); and the lowest mode of the waves that double the cell, at q = (0, 1/2, 0), is 53 cm⁻¹, moving the atoms mostly along a, with 69% of its kinetic energy on Bi, 17% on Mn (10% on Mn1) and 14% on O. A mode can be low because its atoms are heavy, so these shares needn't show which atom is held most loosely.", "A separate calculation of its harmonic spectrum, by frozen waves, found no imaginary mode at its own wavevectors.", "The remaining notes are on the crystal's structure and ground state.", "An atom of Mn has a shortest bond of 1.88 Å, against 1.73 in the starting structure. So it may have ended in a higher spin state than the real crystal's, and then the structure, moments and gap aren't the real one's."]}, "run_times": {"this_property": ["Drawing of randomly displaced supercells: 5 s on 4 vCPUs (AMD EPYC).", "r²SCAN+U single point, 26 runs (spin-polarised): from 1.9 min (192 atoms, 3 k-points) to 17 min (320 atoms, 2×2×2 k-mesh) on 16 vCPUs (AMD EPYC), summing to 2.0 h.", "PBEsol+U single point, 2 runs (64 atoms, 12 k-points, spin-polarised): 61 to 81 s each on 4 vCPUs (Intel Xeon).", "PBEsol+U single point (64 atoms, 60 k-points, spin-polarised): 39 s on 16 vCPUs (AMD EPYC).", "PBEsol+U search for the lowest filling of the orbitals (64 atoms, 4 k-points, spin-polarised, light settings): 61 s on 4 vCPUs (Intel Xeon).", "PBEsol+U relaxation (64 atoms, 12 k-points, spin-polarised, 6 steps): 46 s on 16 vCPUs (Intel Xeon).", "PBEsol+U single point with band energies, 3 runs (64 atoms, 60 k-points, spin-polarised): from 1.7 min (bands at 27 k-points) to 3.3 min (bands at 81 k-points) on 16 vCPUs (AMD EPYC), summing to 8.2 min.", "PBEsol+U DFPT permittivity and Born charges with their ground state (64 atoms, 36 k-points, further k-points of its own for the field's response, spin-polarised): 4.6 min on 16 vCPUs (AMD EPYC).", "phono3py and FourPhonon, phonon Boltzmann transport with three-phonon scattering and randomly sampled four-phonon processes, after a fit of force constants to given forces (32 atoms, 175 three-phonon q-points): 9.4 min on 16 vCPUs (AMD EPYC).", "Together these used 39 vCPU-hours."]}}